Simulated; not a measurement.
{"formula": "Cs2PdAuBr6", "space_group": "I4/mmm", "property": "orbital make-up of the electronic states", "method": {"name": "r²SCAN+rVV10, with Löwdin's projections of the states", "program": "our DFT code", "known_error": "In our tests on 61 crystals, our DFT code and VASP agreed within 0.05 eV on a centre and 1 point on a share nine times in ten, but another choice of orbitals often changes a share by 10 to 60% of itself, and typically moves a centre by 0.1 eV, or by 0.3 for an early metal's d and 0.7 for a metal's p."}, "notes": ["Our DFT code projects the states on free atoms' orbitals, made orthogonal by Löwdin's method, and our own script averages over energy, so counts and shares are approximate.", "A shell's centre is the mean energy of the middle 80% of its filled states, over all its element's atoms, and its marks are the means around their 10% and 90% points. Its count includes its share of the bonds, so a formally empty shell has one too.", "Energies are from the Fermi level, and states are counted down to −12 eV, or −17 for Cs 5p and Br 4p. A shell may have gaps between its marks, so its centre is a mean and needn't be a level. Weight in a distant band can pull a mark far out, and the centre too.", "Densities of states are of both spins, and are converged to about 5%, except beside narrow peaks and in dips. Those at the Fermi level are averaged over about 0.1 eV, so beside a steep edge they take in its tail.", "The empty d shell of Cs isn't projected on, though those of Ca, Sr and Ba are. So the other atoms' figures take in part of that weight, and can read up to about a fifth higher than they would beside one of those three.", "The rest of the states lies in shells that aren't named, such as most elements' outer s, or in no orbital, as between the atoms. Most metals' empty p shells aren't projected on, so their neighbours' counts and shares take in part of that weight.", "These states are calculated without spin–orbit coupling, which would split Au 5d, Br 4p and Cs 5p."], "caution": "The crystal's structure or ground state is in some doubt; see the notes after the results.", "structure": {"cell": {"a": 7.426, "c": 10.96}, "sites": [["Cs", "4d", 0, 0.5, 0.25], ["Pd", "2a", 0, 0, 0], ["Au", "2b", 0, 0, 0.5], ["Br", "4e", 0, 0, 0.2281], ["Br", "8h", 0.2518, 0.2518, 0]], "relaxed_in": "r²SCAN+rVV10", "starting_structure": "a calculated one, made by putting other elements into a structure from the Materials Project or the Crystallography Open Database and relaxing it with the learned potential PET-OMat"}, "values": {"filled_shells": {"Cs 5p": {"electrons_per_atom": 6.0, "centre_eV": -7.46, "lower_mark_eV": -7.5, "upper_mark_eV": -7.2}, "Pd 4d": {"electrons_per_atom": 8.9, "centre_eV": -2.57, "lower_mark_eV": -4.6, "upper_mark_eV": -1.1}, "Au 5d": {"electrons_per_atom": 9.5, "centre_eV": -3.58, "lower_mark_eV": -5.3, "upper_mark_eV": -1.5}, "Br 4p": {"electrons_per_atom": 5.4, "centre_eV": -2.55, "lower_mark_eV": -5.0, "upper_mark_eV": -1.2}}, "states_at_the_fermi_level_per_eV_per_atom": 0.16, "mean_states_per_eV_per_atom_in_ranges_from_the_fermi_level": {"−1.5 to 0 eV": 0.85, "−0.3 to 0 eV": 0.15, "0 to 0.3 eV": 0.21, "0 to 1.5 eV": 0.19}, "shares_at_the_fermi_level_percent": {"Br 4p": 48, "Pd 4d": 34, "Au 5d": 8, "the rest": 10}, "states_at_the_fermi_level_per_eV_per_atom_of_its_element": {"Pd 4d": 0.56, "Au 5d": 0.13, "Br 4p": 0.13}}, "ground_state": {"method": "r²SCAN+rVV10", "program": "our DFT code", "energy_above_hull_meV_per_atom": 10, "magnetic_order": "none"}, "notes_on_the_results": {"notes": ["Within 1.5 eV of the Fermi level the density of states, per eV and atom and averaged over about 0.1 eV, is highest (2.43) at −1.20 eV. It stays above half of that from −2.38 to −1.07 eV, which reaches beyond those 1.5 eV. Within 1.5 eV of the Fermi level it is lowest (0.10) at +0.45 eV.", "The remaining notes are on the crystal's structure and ground state.", "In our runs, under 1% of the halogen-rich crystals that began from a measured structure were metals without moments. So the real crystal may distort, split its valences or take moments, and have a gap, though HSE06 seldom opened one in such a metal's own structure."]}, "run_times": {"this_property": ["Our DFT code, r²SCAN+rVV10 single point with density of states (10 atoms, 7×7×7 k-mesh, 12×12×12 k-mesh for the density of states): 31 s on 16 vCPUs (Intel Xeon)."]}}